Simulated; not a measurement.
{"formula": "La3Sn2", "space_group": "P4/mbm", "property": "magnetic moments under pressure", "method": {"name": "r²SCAN, from cells of slightly less and more volume with the shape and atoms relaxed, at 0 K", "program": "dft", "known_error": "In our tests of r²SCAN on three strongly magnetic metals, the net moment's fall with pressure was within 12% of the measured one in two of them, but three times too small in YFe₂, and in 29 crystals whose d ln m/d ln V was 1 or more, another meta-GGA found no magnetic order in half, and typically differed by a factor of two in the rest."}, "notes": ["The values leave out spin–orbit coupling.", "The remaining notes are on the crystal's structure and ground state.", "r²SCAN can give a metal moments that are too large, or that the real one lacks, and can choose the wrong order."], "caution": "Some of these results are doubtful; see the notes after them.", "values": {"log_moment_slope_with_log_volume": null, "hydrostatic_bulk_modulus_GPa": null}, "structure": {"cell": {"a": 8.524, "c": 4.644}, "sites": [["La", "2a", 0, 0, 0], ["La", "4h", 0.1717, 0.6717, 0.5], ["Sn", "4g", 0.3755, 0.8755, 0]], "relaxed_in": "r²SCAN", "starting_structure": "a calculated one from the Alexandria database"}, "ground_state": {"method": "r²SCAN", "program": "dft", "energy_above_hull_meV_per_atom": 42, "magnetic_order": "ferromagnetic"}, "notes_on_the_results": {"notes": ["Under pressure the cell's shape doesn't follow smoothly, so the numbers that follow may be far off, and don't count as results. With 2% less and more volume (steps of 0.02 in ln V), and the shape and atoms relaxed, in the same magnetic order, the pressure changes by +1.24 and −1.17 GPa, which is a bulk modulus of 60.3 GPa. Each 1% of volume changes a by 0.21% and c by 0.58%. The integral of the spin density's size, which is 0.20 μB per atom, changes by +0.62% when squeezed and by −0.53% when stretched, so d ln m/d ln V is −0.29. The net moment changes by +0.009 and −0.007 μB per formula unit.", "The remaining notes are on the crystal's structure and ground state.", "In its magnetic order, a distortion strains the crystal by up to 0.4% and shifts atoms by up to 0.03 Å, which is averaged out in the structure that is given."]}, "run_times": {"this_property": ["r²SCAN relaxation in a fixed cell, 8 runs (10 atoms, 270 k-points, spin-polarised): from 2.0 min (2 steps) to 3.9 min (4 steps) on 16 vCPUs, summing to 24 min."]}}